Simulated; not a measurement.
{"formula": "Hg4CdTeSe4", "space_group": "I-4m2", "property": "Seebeck coefficient against doping and temperature", "of": {"carriers": "electrons"}, "method": {"name": "Boltzmann equation at a constant relaxation time, on r²SCAN's bands with spin–orbit coupling and without rVV10", "program": "The DFT code and BoltzTraP2 26.3.1", "known_error": "In our tests on six undoped semimetals at 300 K, it had the wrong sign in four, and missed the measured coefficients by 9 to 177 μV/K. In later tests with the DFT code on ScAs and WSi₂, whose bands overlap by over 1 eV, it had the right signs, and missed their small coefficients by up to 7 μV/K. In our tests on 18 doped crystals with gaps under 1 eV in r²SCAN, it missed 76 measured coefficients by 24 μV/K in the median, and nine in ten by under 100. Our checks add no k-points between the lines that a note describes, so a value can occasionally be off by several times what they show, above all where many bands cross near an edge, as in a supercell."}, "notes": ["The undoped values hang on the gap, and the coefficient above all on the assumption that electrons and holes have the same relaxation time.", "Each mass is that of one parabolic band with as many electrons and the same conductivity or Seebeck coefficient. Those are of the electrons alone, and count the undoped crystal's own among them.", "The values without an axis are for grains of all orientations side by side.", "While one sign of carrier conducts, the coefficient depends on how the relaxation time changes with energy, and not on its length. The second set of values has scattering in proportion to the density of states, which in doped crystals missed measurements by more, nearly always falling short, and sometimes had the wrong sign.", "Doping only moves the Fermi level in the static crystal's bands, which is crude at 10²¹ per cm³. Phonon drag and polarons are left out, and whether the crystal can be so doped or so heated isn't calculated."], "caution": "Some of these results are doubtful; see the notes after them.", "values": {"net_doping_per_cm3": [1e+18, 1e+19, 1e+20, 1e+21], "seebeck_coefficient_microvolt_per_K": {"300 K": [-83, -74, -22, null], "600 K": [-72, -88, -43, null], "900 K": [-65, -78, -63, null]}, "seebeck_coefficient_with_scattering_by_density_of_states_microvolt_per_K": {"300 K": [-112, -46, 0, null], "600 K": [-90, -68, -2, null], "900 K": [-78, -68, -7, null]}, "seebeck_coefficient_by_axis_microvolt_per_K": {"a": {"300 K": [-79, -71, -22, null], "600 K": [-54, -79, -44, null], "900 K": [-43, -62, -66, null]}, "c": {"300 K": [-94, -80, -22, null], "600 K": [-118, -111, -42, null], "900 K": [-124, -119, -57, null]}}, "conductivity_over_relaxation_time_1e18_per_ohm_m_s": {"300 K": [0.82, 2.1, 12, null], "600 K": [2.2, 2.8, 12, null], "900 K": [3.8, 4.2, 12, null]}, "conductivity_over_relaxation_time_by_axis_1e18_per_ohm_m_s": {"a": {"300 K": [0.89, 2.2, 13, null], "600 K": [2.3, 2.9, 12, null], "900 K": [4.1, 4.4, 12, null]}, "c": {"300 K": [0.68, 1.9, 12, null], "600 K": [1.8, 2.5, 12, null], "900 K": [3.1, 3.6, 11, null]}}, "undoped_seebeck_coefficient_microvolt_per_K": {"300 K": -72, "600 K": -68, "900 K": -63}, "undoped_seebeck_coefficient_with_scattering_by_density_of_states_microvolt_per_K": {"300 K": -120, "600 K": -93, "900 K": -79}, "undoped_seebeck_coefficient_by_axis_microvolt_per_K": {"a": {"300 K": -67, "600 K": -49, "900 K": -40}, "c": {"300 K": -84, "600 K": -118, "900 K": -124}}, "undoped_conductivity_over_relaxation_time_1e18_per_ohm_m_s": {"300 K": 0.75, "600 K": 2.1, "900 K": 3.7}, "undoped_conductivity_over_relaxation_time_by_axis_1e18_per_ohm_m_s": {"a": {"300 K": 0.82, "600 K": 2.3, "900 K": 4.0}, "c": {"300 K": 0.62, "600 K": 1.8, "900 K": 3.1}}, "undoped_carriers_of_each_sign_per_cm3": {"300 K": 2.8e+18, "600 K": 9.4e+18, "900 K": 1.9e+19}, "fermi_level_above_the_conduction_band_bottom_eV": {"300 K": [0.04, 0.11, 0.46, null], "600 K": [0.09, 0.13, 0.45, null], "900 K": [0.14, 0.16, 0.43, null]}, "conductivity_mass_in_electron_masses": {"300 K": [0.13, 0.14, 0.23, null], "600 K": [0.15, 0.15, 0.23, null], "900 K": [0.17, 0.17, 0.24, null]}, "seebeck_mass_in_electron_masses": {"300 K": [0.13, 0.12, 0.16, null], "600 K": [0.13, 0.13, 0.16, null], "900 K": [0.13, 0.14, 0.16, null]}, "highest_power_factor_over_relaxation_time_1e10_W_per_m_K2_s": {"300 K": 1.2, "600 K": 2.9, "900 K": 5.0}, "doping_at_that_power_factor_per_cm3": {"300 K": 7e+18, "600 K": 3e+19, "900 K": 6e+19}, "seebeck_coefficient_at_that_power_factor_microvolt_per_K": {"300 K": -85, "600 K": -77, "900 K": -77}, "gap_of_these_bands_eV": 0.0}, "structure": {"cell": {"a": 4.404, "c": 30.912}, "sites": [["Hg", "4e", 0, 0, 0.1942], ["Hg", "4e", 0, 0, 0.4037], ["Cd", "2a", 0, 0, 0], ["Te", "2c", 0, 0.5, 0.25], ["Se", "4f", 0, 0.5, 0.0476], ["Se", "4f", 0, 0.5, 0.6452]], "relaxed_in": "r²SCAN+rVV10", "starting_structure": "a calculated one, made by putting other elements into a structure from the Materials Project or the Crystallography Open Database and relaxing it with the learned potential PET-OMat"}, "ground_state": {"method": "r²SCAN+rVV10", "program": "dft", "energy_above_hull_meV_per_atom": 23, "magnetic_order": "none"}, "notes_on_the_results": {"notes": ["The undoped crystal's own electrons and holes change the coefficient by 10 μV/K or more up to 10¹⁸ per cm³ at 300 K, up to 10¹⁹ at 600 K and up to 10¹⁹ at 900 K, and the second set's often at heavier doping and lower temperature too. Those values hang on the gap, and on giving electrons and holes the same relaxation time. r²SCAN can close a real gap.", "The bands have next to no gap or overlap, against a gap or overlap of under 0.05 eV without spin–orbit coupling. A narrow gap or an overlap can change much with the method, and these results with it.", "The sums count the calculated bands' states within 1.2 eV of the band edges, with BoltzTraP2's limit on the Fermi function's argument (fd._FD_XMAX) set to 60. For the second set, our script finds the mean squared velocity at each energy in bins of 0.005 meV, on up to eight randomly shifted k-meshes.", "BoltzTraP2 interpolated the bands from 475 k-points that symmetry leaves distinct, and misses further points near the edges by about 1 meV. The crystal's lattice planes lie up to 15.5 Å apart, so each k-point near a band edge was put on a line of 16 across the zone, at right angles to those planes. As a check, the sums were repeated with lines of half as many, and with a Fourier series that is smoother from one line to the next, and on a coarser mesh of the interpolated bands, each time with other random shifts. That changes the given tables of Seebeck coefficients and conductivities by 2% or less, with a coefficient's size taken as at least 86 μV/K and at most 500.", "If the real crystal has a gap, even HSE06 may leave it too narrow or closed, since the structure was relaxed without one, which can move the bonds that set it.", "A null Seebeck coefficient at one doping is where the Fermi level would lie over 0.5 eV beyond the gap, which wasn't calculated.", "The highest power factor is sought among the dopings of 10¹⁷ to 10²¹ per cm³ that give the coefficient the carriers' own sign, and leave the Fermi level within 0.5 eV of the gap. At 300, 600 and 900 K its coefficient is under 100 μV/K in size, so the carriers' own conduction of heat would leave a poor thermoelectric.", "The remaining notes are on the crystal's structure and ground state.", "The ground state's bands, in r²SCAN+rVV10, touch or overlap only slightly, and that functional can close a real gap."]}, "run_times": {"this_property": ["r²SCAN single point, 2 runs (10 atoms): 15 s (49 k-points) and 42 s (288 k-points) on 4 vCPUs (AMD EPYC).", "r²SCAN single point with band energies, 2 runs (10 atoms, 243 k-points): 33 s (bands at 245 k-points) and 35 s (bands at 91 k-points) on 16 vCPUs (AMD EPYC).", "r²SCAN single point with band energies (10 atoms, 243 k-points, bands at 3 k-points): 24 s on 4 vCPUs (AMD EPYC).", "r²SCAN+SOC single point with band energies, 6 runs (10 atoms, 200 k-points): from 46 s (bands at 22 k-points) to 3.4 min (bands at 154 k-points) on 16 vCPUs, summing to 11 min.", "BoltzTraP2, band interpolation and Boltzmann transport, 4 runs (10 atoms, 16 bands): from 15 s to 42 s (both of those: 475 irreducible k-points) on 4 vCPUs (AMD EPYC), summing to 99 s.", "Together these used 3.3 vCPU-hours."]}}